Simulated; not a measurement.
{"formula": "CdPdTeO6", "space_group": "P-31c", "property": "orbital make-up of the electronic states", "method": {"name": "r²SCAN, with Löwdin's projections of the states", "program": "our DFT code", "known_error": "In our tests on 61 crystals, our DFT code and VASP agreed within 0.05 eV on a centre and 1 point on a share nine times in ten, but another choice of orbitals often changes a share by 10 to 60% of itself, and typically moves a centre by 0.1 eV, or by 0.3 for an early metal's d and 0.7 for a metal's p."}, "notes": ["Our DFT code projects the states on free atoms' orbitals, made orthogonal by Löwdin's method, and our own script averages over energy, so counts and shares are approximate.", "A shell's centre is the mean energy of the middle 80% of its filled states, over all its element's atoms, and its marks are the means around their 10% and 90% points. Its count includes its share of the bonds, so a formally empty shell has one too.", "What a shell has below the lowest energy that is counted, as in the 2s bands of N, O and F, is left out, so its count can be short.", "In our tests against measurement (in arXiv:1505.05245 and arXiv:2007.11150), r²SCAN put the d states of Zn and Cd 1.6 to 3.2 eV too high.", "Energies are from the valence-band top, and states are counted down to −12 eV, or −17 for Cd 4d and Te 5s. A shell may have gaps between its marks, so its centre is a mean and needn't be a level. Weight in a distant band can pull a mark far out, and the centre too.", "The shares of the highest filled and the lowest empty state are means over any states that are degenerate with them. Those within 0.3 eV can differ, since a flatter band nearby can outweigh that state.", "The rest of the states lies in shells that aren't named, such as most elements' outer s, or in no orbital, as between the atoms. Most metals' empty p shells aren't projected on, so their neighbours' counts and shares take in part of that weight.", "These states are calculated without spin–orbit coupling, which would split Te 5p.", "The remaining notes are on the crystal's structure and ground state.", "The gap of an oxide of Zn, Cd, In or tetravalent Sn in r²SCAN is often half the real one."], "values": {"filled_shells": {"Cd 4d": {"electrons_per_atom": 9.9, "centre_eV": -6.25, "lower_mark_eV": -7.0, "upper_mark_eV": -4.4}, "Pd 4d": {"electrons_per_atom": 7.8, "centre_eV": -3.59, "lower_mark_eV": -6.3, "upper_mark_eV": -0.5}, "Te 5s": {"electrons_per_atom": 0.7, "centre_eV": -9.59, "lower_mark_eV": -9.9, "upper_mark_eV": -5.8}, "Te 5p": {"electrons_per_atom": 1.2, "centre_eV": -5.53, "lower_mark_eV": -7.0, "upper_mark_eV": -2.4}, "O 2p": {"electrons_per_atom": 5.0, "centre_eV": -2.91, "lower_mark_eV": -6.4, "upper_mark_eV": -0.7}}, "shares_within_0.3_eV_of_the_valence_band_top_percent": {"O 2p": 72, "Pd 4d": 25, "Cd 4d": 1, "Te 5p": 1, "the rest": 2}, "shares_within_0.3_eV_of_the_conduction_band_bottom_percent": {"O 2p": 45, "Pd 4d": 42, "Te 5p": 3, "the rest": 10}, "shares_of_the_highest_filled_state_percent": {"O 2p": 75, "Pd 4d": 22, "Cd 4d": 1, "the rest": 1}, "shares_of_the_lowest_empty_state_percent": {"Pd 4d": 42, "O 2p": 41, "Te 5p": 3, "Te 5s": 1, "the rest": 12}}, "structure": {"cell": {"a": 5.164, "c": 9.677}, "sites": [["Cd", "2b", 0, 0, 0], ["Pd", "2c", "1/3", "2/3", 0.25], ["Te", "2d", "2/3", "1/3", 0.25], ["O", "12i", 0.0084, 0.3677, 0.6393]], "relaxed_in": "r²SCAN", "starting_structure": "a calculated one from the Alexandria database"}, "ground_state": {"method": "r²SCAN", "program": "our DFT code", "energy_above_hull_meV_per_atom": 0, "magnetic_order": "none"}, "run_times": {"this_property": ["Our DFT code, r²SCAN single point with density of states (18 atoms, 108 k-points, 1,014-point k-mesh for the density of states): 19 s on 16 vCPUs (Intel Xeon)."]}}